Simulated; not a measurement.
{"formula": "Bi2Sn5S8", "space_group": "P-3m1", "property": "phonon spectrum", "method": {"name": "harmonic phonons by finite displacements in r²SCAN+rVV10", "program": "Our DFT code for the forces and phonopy 4.13 for the interpolation, with our own scripts for the force constants and sums", "known_error": "In our tests of r²SCAN, 11 of 136 crystals with a measured structure had an imaginary mode, and in 7 crystals whose lowest mode was at 20i to 73i cm⁻¹, VASP's lay within 9 cm⁻¹ of it."}, "notes": ["The force constants are from frozen waves at 4 distinct wavevectors, on a superlattice that is at least 8 Å across.", "The electrons are smeared by 0.15 eV, which weakens any anomaly that comes from the Fermi surface.", "The zone's boundary is listed only where a wave doubles the cell.", "In a metal an imaginary mode can depend on the functional: in our test on a compound without moments, one of about 70i cm⁻¹ in r²SCAN was a real 75 in PBEsol.", "The k-points can move a metal's low modes far: in our tests a denser mesh raised one by half in one metal, and made a large imaginary one real in another.", "The dispersion's lines are in the reciprocal axes of the conventional cell, and run from Γ up to the wave that doubles the primitive cell. A point with * is interpolated, which is least sure for the lowest branches, and can make a real mode imaginary. On a superlattice under 10 Å across, a low mode with * can be off by half or more, as one was in our test of HfVGe.", "A negative frequency is an imaginary one.", "The vibrations are calculated without spin–orbit coupling, which can shift them with such heavy atoms."], "caution": "Some of these results are doubtful; see the notes after them.", "structure": {"cell": {"a": 4.063, "c": 26.067}, "sites": [["Bi", "2c", 0, 0, 0.3942], ["Sn", "1a", 0, 0, 0], ["Sn", "2d", "1/3", "2/3", 0.1293], ["Sn", "2d", "1/3", "2/3", 0.741], ["S", "2c", 0, 0, 0.1935], ["S", "2d", "1/3", "2/3", 0.3223], ["S", "2d", "1/3", "2/3", 0.5524], ["S", "2d", "1/3", "2/3", 0.9355]], "relaxed_in": "r²SCAN+rVV10", "starting_structure": "a calculated one, made by putting other elements into a structure from the Materials Project or the Crystallography Open Database and relaxing it with the learned potential PET-OMat"}, "values": {"has_imaginary_modes": true, "most_imaginary_frequency_cm-1": -81, "most_imaginary_at": "M", "highest_frequency_cm-1": 257, "optical_frequencies_at_gamma_cm-1": [-23, -23, 18, 18, 34, 34, 34, 37, 37, 49, 49, 50, 58, 58, 64, 64, 79, 94, 94, 102, 126, 129, 129, 140, 143, 163, 163, 180, 180, 194, 194, 211, 211, 216, 216, 225, 228, 230, 235, 241, 251, 257], "frequencies_at_zone_boundary_cm-1": {"M": [-81, -29, -22, 19, 44, 52, 53, 54, 55, 59, 61, 64, 64, 66, 67, 72, 73, 76, 90, 92, 101, 102, 104, 115, 117, 126, 131, 137, 142, 147, 160, 170, 175, 189, 191, 191, 201, 203, 206, 206, 218, 219, 223, 242, 247], "L": [-80, -31, -24, 18, 45, 52, 53, 53, 56, 59, 61, 64, 65, 66, 67, 71, 72, 77, 91, 94, 101, 102, 105, 114, 117, 120, 131, 138, 142, 153, 161, 169, 170, 189, 191, 192, 201, 201, 207, 210, 213, 221, 224, 242, 247], "A": [-15, -15, 16, 16, 17, 17, 17, 25, 36, 36, 36, 36, 49, 49, 55, 58, 58, 64, 64, 77, 86, 86, 103, 125, 135, 135, 142, 159, 159, 182, 182, 191, 193, 193, 211, 211, 211, 216, 216, 228, 232, 237, 241, 251, 257]}, "dispersion_cm-1": {"(ζ, 0, 0)": {"ζ = 0": [-23, -23, 0, 0, 0, 18, 18, 34, 34, 34, 37, 37, 49, 49, 50, 58, 58, 64, 64, 79, 94, 94, 102, 126, 129, 129, 140, 143, 163, 163, 180, 180, 194, 194, 211, 211, 216, 216, 225, 228, 230, 235, 241, 251, 257], "ζ = 1/4*": [32, 37, 41, 42, 45, 47, 48, 53, 53, 57, 60, 63, 66, 76, 76, 84, 87, 94, 103, 111, 117, 133, 138, 141, 144, 145, 151, 154, 160, 160, 165, 166, 173, 175, 177, 183, 185, 194, 195, 202, 210, 211, 216, 236, 244], "ζ = 1/2": [-81, -29, -22, 19, 44, 52, 53, 54, 55, 59, 61, 64, 64, 66, 67, 72, 73, 76, 90, 92, 101, 102, 104, 115, 117, 126, 131, 137, 142, 147, 160, 170, 175, 189, 191, 191, 201, 203, 206, 206, 218, 219, 223, 242, 247]}, "(ζ, ζ, 0)": {"ζ = 0": [-23, -23, 0, 0, 0, 18, 18, 34, 34, 34, 37, 37, 49, 49, 50, 58, 58, 64, 64, 79, 94, 94, 102, 126, 129, 129, 140, 143, 163, 163, 180, 180, 194, 194, 211, 211, 216, 216, 225, 228, 230, 235, 241, 251, 257], "ζ = 1/3*": [39, 39, 42, 49, 49, 50, 50, 65, 65, 84, 84, 84, 86, 87, 87, 102, 102, 104, 104, 105, 106, 137, 137, 137, 140, 151, 151, 153, 156, 156, 161, 161, 162, 167, 167, 167, 169, 172, 172, 193, 197, 197, 206, 220, 220], "ζ = 1/2": [-81, -29, -22, 19, 44, 52, 53, 54, 55, 59, 61, 64, 64, 66, 67, 72, 73, 76, 90, 92, 101, 102, 104, 115, 117, 126, 131, 137, 142, 147, 160, 170, 175, 189, 191, 191, 201, 203, 206, 206, 218, 219, 223, 242, 247]}, "(0, 0, ζ)": {"ζ = 0": [-23, -23, 0, 0, 0, 18, 18, 34, 34, 34, 37, 37, 49, 49, 50, 58, 58, 64, 64, 79, 94, 94, 102, 126, 129, 129, 140, 143, 163, 163, 180, 180, 194, 194, 211, 211, 216, 216, 225, 228, 230, 235, 241, 251, 257], "ζ = 1/4*": [-19, -19, 8, 8, 10, 18, 18, 30, 35, 35, 37, 37, 49, 49, 53, 58, 58, 64, 64, 78, 90, 90, 103, 125, 132, 132, 142, 161, 161, 163, 181, 181, 194, 194, 211, 211, 216, 216, 223, 228, 230, 236, 241, 251, 257], "ζ = 1/2": [-15, -15, 16, 16, 17, 17, 17, 25, 36, 36, 36, 36, 49, 49, 55, 58, 58, 64, 64, 77, 86, 86, 103, 125, 135, 135, 142, 159, 159, 182, 182, 191, 193, 193, 211, 211, 211, 216, 216, 228, 232, 237, 241, 251, 257]}}, "density_of_states": {"bin_width_cm-1": 20, "percent_of_modes": [0, 5, 16, 12, 7, 8, 8, 9, 11, 10, 8, 4, 2], "percent_imaginary": 0.8}, "mean_frequency_cm-1": null, "zero_point_energy_meV_per_atom": null, "vibrational_entropy_J_per_K_mol_atoms": null, "isochoric_heat_capacity_J_per_K_mol_atoms": null}, "ground_state": {"method": "r²SCAN+rVV10", "program": "our DFT code", "energy_above_hull_meV_per_atom": 72, "magnetic_order": "none"}, "notes_on_the_results": {"notes": ["The imaginary modes weren't calculated again with more k-points, although too few can make one where the bands are steep.", "There are imaginary modes at 4 of the 4 wavevectors that were calculated. The lowest calculated mode is 81i cm⁻¹ at M. It has 68% of its kinetic energy on S and 31% on Sn. S moves furthest. So the crystal, as calculated, would distort at 0 K, unless zero-point motion prevents it. Heat can make such a structure stable, which harmonic phonons can't show.", "The sums over the modes don't count as values, since they need every mode to be real. With every imaginary mode, which is 0.8% of all, taken as a real one of the same size, the sums over the zone give a mean frequency of 124 cm⁻¹, a zero-point energy of 23.1 meV per atom, and at 298 K an entropy of 42.1 and a heat capacity of 24.0 J/(K·mol of atoms).", "It's calculated as a metal, without LO–TO splitting, so if the real crystal has a gap, the top of each band of modes may be too low.", "The remaining notes are on the crystal's structure and ground state.", "The ground state's bands, in r²SCAN+rVV10, touch or overlap only slightly, and that functional can close a real gap.", "Spin–orbit coupling takes the ground state's density of states at the Fermi level from 0.01 to 0.06 per eV per atom."]}, "run_times": {"this_property": ["Our DFT code, r²SCAN+rVV10 single point, 57 runs: from 10 s (15 atoms, 200 k-points) to 84 s (30 atoms, 100 k-points) on 16 vCPUs (AMD EPYC), summing to 51 min.", "phonopy, phonon spectrum and thermal properties from given force constants (15 atoms): 2 s on 4 vCPUs (Intel Xeon).", "phonopy, phonon density of states from given force constants (15 atoms): 2 s on 4 vCPUs (Intel Xeon).", "phonopy, phonon dispersion from given force constants (15 atoms): 1 s on 4 vCPUs (Intel Xeon).", "Together these used 14 vCPU-hours."]}}